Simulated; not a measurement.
{"step": "CH2CHCO* → CHCHCO* + H*", "face": "Ru(0001)", "about": "Part of a network of reactions for the thermal atomic layer deposition of Ru on itself. The slab was cut from the crystal at rev-vdW-DF2's lattice (a = 2.711, c = 4.276 Å), and is 6.4 Å thick, with its lowest 50% of atoms held. In rev-vdW-DF2's tests of this slab with Cl, CO and an adatom, a finer k-mesh than the energies' moved an energy of adsorption by up to 0.01 eV (0.5%), a wider cell (where the site was the same) by 0.01 eV (0.6%), and more held layers by 0.07 eV (3.3%), where the percentages are of those energies' mean size.", "method": "Plane-wave PAW DFT in our DFT code. rev-vdW-DF2 made the structures and vibrations, from starts that learned potentials proposed, and r²SCAN+rVV10, optB88-vdW and RPBE are single points on those structures. optB88-vdW is close kin to rev-vdW-DF2, so their agreement shows little, and RPBE has no dispersion, so it binds large fragments too weakly. A star marks what is adsorbed. Each fragment is alone in its cell on a clean face, where a film that grows is crowded and rough. Energies are electronic, with no zero-point energy unless they say so. The slab is Ru64, with its lowest 32 atoms held, in a cell of 1.02 nm² by 22.5 Å, with a dipole correction. Its k-mesh is 2×2 shifted for structures and 3×3 shifted for energies, which are extrapolated from a Gaussian smearing of 0.2 eV. Each energy had a search for lower electronic states. rev-vdW-DF2's also tested for a magnet, and the other methods have spin only where it found one. Wavenumbers are with the slab held still, so by the reduced mass the stretch of a bond to one of its atoms is too low, by up to about half where that atom is much the lighter. Reactants and products are each at their lowest found, and apart, from runs that aren't among those timed here. Atoms count as bonded within 1.22 times the sum of their covalent radii plus 0.1 Å, and hollows of different stacking aren't told apart.", "search": "The learned potential PET-MAD began 18 scans and 40 guesses with the bonds half made, and refined the lowest, which it also tried at 24 other places. Another learned potential climbed from 32 copies of the lowest tops. DFT tried 1 of the lowest paths, and a lower one may exist. Moves between sites and conformers are taken to be faster than the step. One calculator jumped between all these structures, which is the likely cause of any warning on its trajectory's energy.", "known_errors": ["Against 15 barriers of small molecules on Ru, Rh, Ir and NiAl, derived from measurements (three are those of functionals that match molecular beams, one of them RPBE), the mean absolute error was 0.41 eV (46% of the mean size) in rev-vdW-DF2, 0.50 (55%) in r²SCAN+rVV10, 0.35 (39%) in optB88-vdW and 0.16 (18%) in RPBE. On average rev-vdW-DF2 put the 7 from the gas 0.56 eV (77%) too low, the 5 splittings on the surface 0.29 eV (31%) too low and the 3 recombinations 0.28 eV (22%) too high. In rev-vdW-DF2, 29 differences between them of over 0.2 eV (0.87 on average) were 58% off, and 86% had the right sign. So rev-vdW-DF2 missed our pass mark (0.2 eV and 25%, with differences under 50% off and 85% right in sign). RPBE met it. Trends between faces are barely tested. No measured case had a halogen, a precursor or a large ligand, or was on Mo or a silicide.", "A random 162 steps were searched again on PET-MAD alone, about three times as hard and from another seed. In rev-vdW-DF2 its top was over 0.1 eV lower (about 14% of a typical barrier) in 24, and that much higher in 11. Only 10 of the lower ones were converged saddles that lead to the products, and those were at most 0.5 eV lower.", "As a test of the program alone, VASP made r²SCAN+rVV10 single points on the same structures for 1099 steps of smaller fragments without spin. Its barriers differed from our DFT code's by a mean 0.004 eV (0.6% of their mean size), and by at most 0.03."], "outcome": "The top is a saddle that was converged on DFT's forces, with a negative curvature along its mode. DFT relaxations from its two sides gave the structures before and after it. Those could stop at 0.05 eV/Å, so either may be a shelf and no true minimum.", "top_above_the_reactants_eV": {"rev-vdW-DF2": 0.21, "r²SCAN+rVV10": 0.2, "optB88-vdW": 0.24, "RPBE": 0.24, "range": "0.04 eV, 18% of their mean size (0.04 eV without RPBE)"}, "reaction_energy_eV": {"rev-vdW-DF2": -0.36, "r²SCAN+rVV10": -0.4, "optB88-vdW": -0.31, "RPBE": -0.3, "range": "0.10 eV, 29% of their mean size (0.09 eV without RPBE)", "signs": "agree"}, "rates": {"about": "By transition-state theory, at kT/h over the highest in free energy of the top and the two sides, with no tunnelling, diffusion or count of equivalent paths. Where two fragments meet, a constant is per site, and is to be multiplied by both coverages. The adsorbate's atoms vibrate harmonically on a rigid slab, with imaginary modes and those under 50 cm⁻¹ raised to that, which understates the entropy of what is loosely bound.", "°C": [200, 300, 400], "forward": {"rev-vdW-DF2_zero_point_change_to_the_top_eV": -0.12, "rev-vdW-DF2_prefactor_over_the_top_at_300_°C_per_s": "7.9e+12", "log10_rate_constant_per_s": {"rev-vdW-DF2": [11.9, 12.1, 12.3], "r²SCAN+rVV10": [12.0, 12.2, 12.3], "optB88-vdW": [11.5, 11.8, 12.0], "RPBE": [11.5, 11.8, 12.0], "range": [0.5, 0.4, 0.3], "range_without_RPBE": [0.5, 0.4, 0.3]}}, "backward": {"rev-vdW-DF2_zero_point_change_to_the_top_eV": 0.0, "rev-vdW-DF2_prefactor_over_the_top_at_300_°C_per_s": "1.2e+13", "log10_rate_constant_per_s": {"rev-vdW-DF2": [6.9, 8.0, 8.8], "r²SCAN+rVV10": [6.6, 7.8, 8.6], "optB88-vdW": [7.0, 8.1, 8.9], "RPBE": [7.2, 8.2, 9.0], "range": [0.6, 0.4, 0.4], "range_without_RPBE": [0.4, 0.3, 0.3]}}}, "in_rev-vdW-DF2": {"apart": {"CH2CHCO*": "C to 2 Ru; H to 1 Ru; C to 1 Ru; C to 3 Ru; O to 1 Ru", "CHCHCO*": "C to 3 Ru (×2); C to 1 Ru; O to 1 Ru", "H*": "H to 3 Ru"}, "along_the_path": {"before": {"eV_against_the_top_on_the_structures_mesh": -0.23, "parting_C1–H2_Å": 1.16, "bonded": "C to 2 Ru; H to 1 Ru; C to 1 Ru; C to 3 Ru; O to 1 Ru"}, "top": {"eV_against_the_top_on_the_structures_mesh": 0.0, "parting_C1–H2_Å": 1.56, "bonded": "C to 3 Ru (×2); H to 1 Ru; C to 1 Ru; O to 1 Ru"}, "after": {"eV_against_the_top_on_the_structures_mesh": -0.56, "parting_C1–H2_Å": 2.97, "bonded": "C to 3 Ru (×2); H to 3 Ru; C to 1 Ru; O to 1 Ru"}}, "at_the_top": {"bonds_to_the_slab_Å": {"C1–Ru(s)": [2.08, 2.23, 2.46], "H2–Ru(s)": [1.67], "C4–Ru(s)": [2.21], "C6–Ru(s)": [2.07, 2.34, 2.41], "O7–Ru(s)": [2.09]}, "own_bonds_Å": {"C1–H3": 1.11, "C1–C4": 1.44, "C4–H5": 1.1, "C4–C6": 1.44, "C6–O7": 1.31}, "bader_charge_e": -0.89, "bader_charges_e": {"C1": -0.31, "H2": -0.03, "H3": 0.05, "C4": -0.09, "H5": 0.07, "C6": 0.43, "O7": -1.02}, "work_function_eV": {"clean": 5.3, "with_it": 5.01}, "d_band_centre_of_the_bonded_atoms_when_clean_eV": -1.46, "largest_move_of_a_slab_atom_Å": 0.11, "wavenumbers_cm-1": "804i 148 194 237 345 364 434 446 501 544 604 799 884 989 1106 1179 1222 1324 1812 2816 3037", "structure_Å": "C1 0.00 0.00 1.63; H2 -1.28 -0.88 1.75; H3 0.77 -0.59 2.17; C4 -0.23 1.31 2.18; H5 0.40 1.70 2.99; C6 -1.28 2.13 1.64; O7 -1.41 3.38 2.03; Ru(s) -1.11 -0.85 0.09; Ru(s) 1.68 -0.81 0.02; Ru(s) 0.35 1.55 0.06; Ru(s) -2.46 1.52 0.06; Ru(s) -1.08 3.92 0.04"}}, "run_times": ["a search for a fragment's poses with the learned potential PET-MAD (71 atoms): 357 s on 16 vCPUs (AMD EPYC).", "a search for a step's saddles with the learned potential PET-MAD (71 atoms): 489 s on 16 vCPUs (AMD EPYC).", "rev-vdW-DF2 search for a saddle and its ends in our DFT code, with the learned potential PET-MAD choosing the steps (71 atoms): 709 s on 16 vCPUs (Intel Xeon).", "rev-vdW-DF2 relaxation of a slab in our DFT code (64 atoms): 29 s on 16 vCPUs (AMD EPYC).", "rev-vdW-DF2 single point on a slab in our DFT code, with a search for lower electronic states, 3 runs (64 to 71 atoms): 16 to 310 s each on 16 vCPUs (AMD EPYC).", "r²SCAN+rVV10 single point on a slab in our DFT code, with a search for lower electronic states, 2 runs (64 to 71 atoms): 130 to 225 s each on 16 vCPUs (AMD EPYC, Intel Xeon).", "optB88-vdW single point on a slab in our DFT code, with a search for lower electronic states, 2 runs (64 to 71 atoms): 32 to 44 s each on 16 vCPUs (AMD EPYC).", "RPBE single point on a slab in our DFT code, with a search for lower electronic states, 2 runs (64 to 71 atoms): 24 to 32 s each on 16 vCPUs (AMD EPYC).", "searches for saddles and their ends with a learned potential, and not DFT (71 atoms): 14 s on one shared H100.", "rev-vdW-DF2 force constants of an adsorbate by finite differences in our DFT code, 2 runs (71 atoms): 292 to 293 s each on 16 vCPUs (AMD EPYC)."]}